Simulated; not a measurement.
{"formula": "NaVS2F2", "space_group": "P2_1/m", "property": "band gap", "method": {"name": "HSE06, without phonons or spin–orbit coupling", "program": "dft", "known_error": "In our tests HSE06 left no gap in two magnets that are measured to have one of about 1 eV or more."}, "notes": ["The calculation keeps the crystal's symmetry, so it could miss a gap that needs orbitals or charges to order, or atoms to pair.", "The remaining notes are on the crystal's structure and ground state.", "Without a U, r²SCAN can turn an insulating oxide or halide with moments into a metal.", "r²SCAN can give a metal moments that are too large, or that the real one lacks, and can choose the wrong order."], "structure": {"cell": {"a": 6.18, "b": 4.543, "c": 7.748, "beta": 110.13}, "sites": [["Na", "2e", 0.0445, 0.25, 0.1967], ["V", "2e", 0.471, 0.25, 0.8497], ["S", "2e", 0.4515, 0.25, 0.5272], ["S", "2e", 0.5338, 0.25, 0.1712], ["F", "2e", 0.1544, 0.25, 0.7895], ["F", "2e", 0.7964, 0.25, 0.9129]], "relaxed_in": "r²SCAN", "starting_structure": "a calculated one from the Open Quantum Materials Database"}, "values": {"band_gap_eV": 0.0, "sizes_of_the_largest_moments_within_atomic_spheres_μB": {"V": 1.02}}, "ground_state": {"method": "r²SCAN", "program": "dft", "energy_above_hull_meV_per_atom": 231, "band_gap_eV": 0.0, "magnetic_order": "antiferromagnetic"}, "notes_on_the_results": {"notes": ["The remaining notes are on the crystal's structure and ground state.", "Started from a learned potential's guess instead, DFT relaxes the crystal into another form, with space group P2_1/m and 17.22 Å³ per atom, which is 14 meV per atom lower.", "Another structure of this formula, one from OQMD in space group P2_1/m too, with much the same sites, lies 14 meV per atom below the crystal."]}, "run_times": {"this_property": ["HSE06 single point with band energies, 2 runs (24 atoms, 36 k-points, bands at 11 k-points, spin-polarised): 69 to 71 s each on 32 vCPUs (Intel Xeon).", "PBEsol+U single point, 2 runs (24 atoms, 8 k-points, spin-polarised): 7 s each on 4 vCPUs (AMD EPYC).", "PBEsol+U search for the lowest filling of the orbitals (24 atoms, 8 k-points, spin-polarised, light settings): 59 s on 4 vCPUs (AMD EPYC).", "Together these used 80 vCPU-minutes."]}}